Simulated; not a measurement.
{"formula": "MgAu3Sn", "space_group": "Pmmn", "property": "Bader charges", "method": {"name": "r²SCAN, with Bader's analysis of the density", "program": "our DFT code", "known_error": "In our tests on over 100 crystals, our DFT code's and VASP's mean charges of an element differed by 0.01 e in the median, and by about 0.3 e at most, in perchlorates, where our DFT code's match a calculation with all the electrons."}, "notes": ["Sites are numbered by element in the order of the structure's list, and are given only where an element's atoms differ by 0.05 e or more.", "A Bader charge is not an oxidation state: in a salt it's usually smaller, and in an alloy it also counts how the atoms share the space.", "Our own script averages the atoms' charges, and gives any maximum of the density on a bond between two like atoms of a non-metal or metalloid to those atoms.", "Electrons between the atoms, as in an electride, count as an atom's unless the density has a maximum there.", "The values leave out spin–orbit coupling."], "structure": {"origin_choice": 2, "cell": {"a": 4.342, "b": 5.711, "c": 8.056}, "sites": [["Mg", "2a", 0.25, 0.25, 0.0598], ["Au", "2b", 0.25, 0.75, 0.1417], ["Au", "4e", 0.25, 0.5099, 0.7399], ["Sn", "2a", 0.25, 0.25, 0.4375]], "relaxed_in": "r²SCAN", "starting_structure": "a calculated one from the Alexandria database"}, "values": {"mean_charges_e": {"Mg": 1.64, "Au": -0.74, "Sn": 0.59}, "charges_of_unlike_sites_e": {"Au1": -0.87, "Au2": -0.68}, "mean_basin_volumes_Å3": {"Mg": 5.9, "Au": 23.9, "Sn": 22.4}}, "ground_state": {"method": "r²SCAN", "program": "our DFT code", "energy_above_hull_meV_per_atom": 67, "magnetic_order": "none"}, "run_times": {"this_property": ["Our DFT code, r²SCAN single point with Bader charges (10 atoms, 450 k-points): 37 s on 4 vCPUs (Intel Xeon)."]}}